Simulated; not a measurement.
{"formula": "Pd(AsF6)2", "space_group": "P-1", "property": "lattice thermal conductivity", "of": {"temperature_K": 300}, "method": {"name": "the phonons' Boltzmann equation with three-phonon, four-phonon and isotope scattering but none by spins, and wave-like tunnelling between branches, on forces from r²SCAN+rVV10", "program": "The DFT code, phono3py 4.13 and FourPhonon 1.3, with our own scripts for the force constants", "known_error": "In our test of r²SCAN+rVV10 near 300 K on 14 crystals of layers or chains, and none of molecules, it was typically a factor of 1.4 from the measured value, and mostly too high. None of those was a metal or a magnet, or held hydrogen."}, "notes": ["The crystal is taken as perfectly ordered, and any mixing of its elements on one kind of site, as in a solid solution, would usually lower the conductivity, and greatly if their masses differ widely.", "The conductivity is a mean over directions, for the perfect lattice as it is at 0 K, whether or not that survives to this temperature.", "The force constants were fitted to the forces in 70 randomly displaced supercells, with Born charges found by perturbation theory with PBEsol+U, on the crystal as relaxed in that, with a U of 3.5 eV on Pd.", "The forces are those of the antiferromagnetic state that was calculated, at 0 K. Heat that the spins carry is left out, and so is their scattering of phonons. That scattering would lower the lattice's part, above all where the spins are disordered. In our test at 300 K, MnF₂, MnO and MnTe, and NiO and Fe₂O₃ with a U, came out at 0.7 to 1.4 times their measured conductivities, but Cr₂O₃ at 3.4 times.", "The strongest bonds set the cubic forces' share, which says little of a loosely held atom.", "The carriers' medians are weighted by the heat that each mode carries, and that of the free path needn't be the product of the other two. These medians follow whichever modes still carry the heat, so more scattering can raise them.", "Branches are counted from the lowest at each wavevector.", "The phonons' mesh has 495 wavevectors, and a listed mode's share of the heat is that of all its equivalent wavevectors together. The modes nearest Γ also stand for the longer waves that the mesh misses, so their shares, and those of the lowest frequencies, depend on the mesh. The four-phonon rates are sampled at random, so the lifetime and share of a mode that is scattered mostly that way can be far off.", "Tunnelling between branches is in the conductivity, and is left out of the shares of the heat and of the medians.", "The grains' walls are taken to scatter every phonon.", "An element's sites are numbered in the order in which the structure lists them.", "The heat capacity and the diffusivity too are the vibrations' alone.", "Wavevectors q are in the reciprocal axes of the conventional cell.", "The remaining notes are on the crystal's structure and ground state.", "Without a U, the gap in r²SCAN+rVV10 of a compound with moments on an open d shell can be several times too narrow.", "r²SCAN+rVV10 can choose the wrong magnetic order, or give one to a crystal that really has none."], "caution": "Some of these results are doubtful; see the notes after them.", "structure": {"cell": {"a": 4.863, "b": 5.332, "c": 8.384, "alpha": 105.23, "beta": 90.36, "gamma": 117.65}, "sites": [["Pd", "1a", 0, 0, 0], ["As", "2i", 0.2461, 0.487, 0.7352], ["F", "2i", -0.0205, 0.2812, 0.8583], ["F", "2i", 0.0201, 0.732, 0.4386], ["F", "2i", 0.0623, 0.716, 0.7803], ["F", "2i", 0.4203, 0.2711, 0.721], ["F", "2i", 0.4872, 0.2767, 0.357], ["F", "2i", 0.5082, 0.2775, 0.0643]], "relaxed_in": "r²SCAN+rVV10", "starting_structure": "a calculated one from the Materials Cloud three-dimensional crystals database, as copied in the data set Massive Atomic Diversity"}, "values": {"conductivity_W_per_m_K": 1.3, "conductivity_by_axis_W_per_m_K": {"a": null, "b": null, "c": null}, "principal_conductivities_W_per_m_K": [null, null, 1.7], "isotopically_pure_conductivity_W_per_m_K": 1.3, "conductivity_in_100_nm_grains_W_per_m_K": 1.1, "frequency_below_which_heat_is_carried_in_100_nm_grains_cm-1": {"50%": 45, "90%": 184}, "percent_of_heat_by_the_lowest_three_branches_in_100_nm_grains": 76, "lattice_thermal_diffusivity_mm2_per_s": 0.49, "isochoric_heat_capacity_MJ_per_m3_K": 2.63, "heat_carriers": {"median_free_path_nm": 9.0, "median_speed_km_per_s": 1.8, "median_lifetime_ps": 4.8, "percent_of_heat_capacity_that_carries_half_the_heat": 1.2}, "frequency_below_which_heat_is_carried_cm-1": {"50%": 41, "90%": 169}, "percent_of_heat_by_frequency_cm-1": {"0 to 50": 62, "50 to 100": 23, "100 to 150": 4, "150 to 200": 3, "200 to 250": 0, "250 to 300": 1, "300 to 350": 0, "350 to 400": 2, "over 400": 4}, "percent_of_heat_by_branch": {"1": 27, "2": 28, "3": 24, "4": 3, "5": 2, "6": 1, "7 to 45": 16}, "modes_that_carry_the_most_heat": [{"branch": 3, "at": "q = (1/11, −1/11, 0)", "equivalent_wavevectors": 2, "frequency_cm-1": 22, "speed_km_per_s": 3.2, "lifetime_ps": 16, "percent_of_heat": 2.1}, {"branch": 3, "at": "q = (0, 1/9, 0)", "equivalent_wavevectors": 2, "frequency_cm-1": 30, "speed_km_per_s": 3.5, "lifetime_ps": 12, "percent_of_heat": 2.1}, {"branch": 1, "at": "q = (1/11, −1/11, 0)", "equivalent_wavevectors": 2, "frequency_cm-1": 15, "speed_km_per_s": 2.7, "lifetime_ps": 18, "percent_of_heat": 1.8}, {"branch": 2, "at": "q = (0, 1/9, 0)", "equivalent_wavevectors": 2, "frequency_cm-1": 17, "speed_km_per_s": 2.2, "lifetime_ps": 24, "percent_of_heat": 1.7}, {"branch": 3, "at": "q = (1/11, 2/99, 0)", "equivalent_wavevectors": 2, "frequency_cm-1": 27, "speed_km_per_s": 3.3, "lifetime_ps": 10, "percent_of_heat": 1.7}, {"branch": 2, "at": "q = (1/11, 2/99, 0)", "equivalent_wavevectors": 2, "frequency_cm-1": 16, "speed_km_per_s": 2.1, "lifetime_ps": 24, "percent_of_heat": 1.6}, {"branch": 1, "at": "q = (0, 1/9, 0)", "equivalent_wavevectors": 2, "frequency_cm-1": 16, "speed_km_per_s": 2.1, "lifetime_ps": 23, "percent_of_heat": 1.5}, {"branch": 3, "at": "q = (0, 0, 1/5)", "equivalent_wavevectors": 2, "frequency_cm-1": 25, "speed_km_per_s": 2.8, "lifetime_ps": 11, "percent_of_heat": 1.4}], "heat_capacity_weighted_anharmonic_linewidth_percent_of_frequency": 3.4, "that_linewidth_without_four_phonon_scattering_percent": 2.0, "cubic_forces_at_classical_thermal_displacements_percent_of_harmonic": 15, "four_phonon_percent_of_heat_carrying_phonons_scattering": 25, "tunnelling_percent_of_conductivity": 18}, "ground_state": {"method": "r²SCAN+rVV10", "program": "dft", "energy_above_hull_meV_per_atom": 0, "magnetic_order": "antiferromagnetic"}, "notes_on_the_results": {"notes": ["The direction of the lowest principal value lies 1° from the normal to a and b.", "The lowest value by direction isn't settled, since much of it is tunnelling between modes, which this method overestimates across weakly bound layers or chains. So only the highest counts as a value.", "The conductivity would be 41% higher without four-phonon scattering, and unchanged in the relaxation-time approximation.", "Our own correction for the longest sound waves, which phono3py's mesh samples poorly, gives 11% of the conductivity.", "Tunnelling isn't calculated again for the mean values without four-phonon scattering, with one isotope of each element and in grains, but is held at 0.23 W/(m K).", "By the fitted force constants, the lowest optical mode at Γ is 73 cm⁻¹, with 66% of its kinetic energy on F (18% on F2 and 16% on F5) and 34% on As; and the lowest mode of the waves that double the cell, at q = (0, 0, 1/2), is 24 cm⁻¹, with 44% of its kinetic energy on F, 29% on As and 27% on Pd. Under 40 cm⁻¹ the fit can be off by tens of cm⁻¹, and can hide a weak instability.", "A separate calculation of its harmonic spectrum, by frozen waves, found no imaginary mode at its own wavevectors."]}, "run_times": {"this_property": ["Drawing of randomly displaced supercells: 4 s on 4 vCPUs (Intel Xeon).", "r²SCAN+rVV10 single point, 74 runs (spin-polarised): from 19 s (90 atoms, 3 k-points) to 2.1 min (150 atoms, 2×2×2 k-mesh) on 16 vCPUs (AMD EPYC), summing to 60 min.", "PBEsol+U single point (30 atoms, 30 k-points, spin-polarised): 9 s on 16 vCPUs (AMD EPYC).", "PBEsol+U relaxation, 3 runs (30 atoms, spin-polarised): from 12 s (30 k-points, 2 steps) to 36 s (30 k-points, 13 steps) on 16 vCPUs (AMD EPYC), summing to 69 s.", "PBEsol+U single point with band energies, 2 runs (30 atoms, 96 k-points, spin-polarised): 27 s (bands at 14 k-points) and 35 s (bands at 68 k-points) on 16 vCPUs (AMD EPYC).", "PBEsol+U DFPT permittivity and Born charges with their ground state (30 atoms, 48 k-points, 64-point k-mesh for the field's response in a reduced basis, spin-polarised): 9.8 min on 16 vCPUs (AMD EPYC).", "phono3py and FourPhonon, phonon Boltzmann transport with three-phonon scattering and randomly sampled four-phonon processes, after a fit of force constants to given forces (15 atoms, 495 three-phonon q-points): 9.2 min on 16 vCPUs (Intel Xeon).", "Together these used 22 vCPU-hours."]}}